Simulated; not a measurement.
{"formula": "Mg4P6N12S", "space_group": "I-43m", "property": "relaxed structure and formation energy", "method": {"name": "r²SCAN", "program": "dft", "known_error": "On compounds other than oxides and halides in our tests, it missed measured formation enthalpies by 0.06 eV per atom and volumes by 1.6% on average. Its competing phases and elements may have used any of our builds. Put on one zero, their energies agreed within 0.13 meV per atom in nine of ten, but about one magnetic run in fifty ended in another state."}, "notes": ["A learned potential took the relaxation's first steps, and DFT finished it. No distortion of lower symmetry was looked for, except any that an order of spins or orbitals brings, so the crystal may be unstable against one.", "The hull is built from a list of measured and predicted phases of these elements, in the same method. Most of those were relaxed by a learned potential and then loosely by DFT, which in a few left the potential's cell as it was.", "Our list of phases has no other structure of this formula, so none was compared.", "The gap in r²SCAN is typically 20 to 30% too narrow, by our tests."], "structure": {"cell": {"a": 8.285}, "sites": [["Mg", "8c", 0.1713, 0.1713, 0.1713], ["P", "12d", 0.25, 0.5, 0], ["N", "24g", 0.1428, 0.1428, 0.4173], ["S", "2a", 0, 0, 0]], "relaxed_in": "r²SCAN", "before_relaxation": {"source": "a measured one from the Crystallography Open Database", "space_group": "I-43m", "cell": {"a": 8.286}, "sites": [["Mg", "8c", 0.1729, 0.1729, 0.1729], ["P", "12d", 0.25, 0.5, 0], ["N", "24g", 0.1408, 0.1408, 0.4187], ["S", "2a", 0, 0, 0]]}}, "values": {"formation_energy_eV_per_atom": -1.021, "energy_above_hull_meV_per_atom": 0, "cohesive_energy_eV_per_atom": 4.83, "band_gap_eV": 5.52, "gap_is_direct": false, "least_direct_gap_eV": 5.63, "density_g_per_cm3": 2.82, "volume_Å3_per_atom": 12.37, "magnetic_order": "none", "dimensions_of_bonding": 3, "is_polar": false, "nearest_neighbours_Å": {"P–N": 1.63, "Mg–N": 2.07, "Mg–S": 2.46}, "neighbours": {"Mg": "3 N at 2.07 Å and 1 S at 2.46 Å [MgN₃S tetrahedron, angles 102 to 116°]", "P": "4 N at 1.63 Å", "N": "2 P at 1.63 Å (128° apart) and 1 Mg at 2.07 Å", "S": "4 Mg at 2.46 Å"}, "lowest_mixture_of_other_formulas": [{"formula": "MgP2N4", "space_group": "I-4", "share_of_atoms": 0.913, "formation_energy_eV_per_atom": -0.851, "structure_is_from": "our own calculations"}, {"formula": "MgS", "space_group": "Fm-3m", "share_of_atoms": 0.087, "formation_energy_eV_per_atom": -1.677, "structure_is_from": "the Materials Project"}], "energy_above_that_mixture_meV_per_atom": -98}, "measured": ["Measured at an unlisted temperature: a = 8.286 Å (Latvijas PSR Zinatnu Akademijas Vestis, Khimijas Serija 2, 145, 1989; COD 1541181). The relaxed volume is the same. In the measured cell, the relaxed fractional coordinates put every atom within 0.03 Å of its measured place.", "Measured: volume 12.37 Å³/atom (diffraction)."], "notes_on_the_results": {"notes": ["Through its 3 N and 1 S, Mg shares corners with 3 Mg (Mg–S–Mg 109°) and 6 P. Through its 4 N, P shares corners with 4 Mg and 4 P (P–N–P 128°).", "The formation energy is relative to hcp Mg, black P (measured enthalpies usually start from red P or else from white P, which lies higher), N₂ molecules and orthorhombic S₈.", "The relaxed crystal is itself among the listed phases, one from the Materials Project, and the Materials Project or the COD lists a sample in its space group.", "No moments survive from a start with parallel spins.", "The band gap is indirect, from N to Γ. The least direct gap lies at Γ."]}, "run_times": {"relaxation_and_ground_state": ["r²SCAN single point, 2 runs (23 atoms): 11 s (32 k-points, spin-polarised) and 13 s (6×6×6 k-mesh) on 4 vCPUs (Intel Xeon 6975P-C).", "r²SCAN relaxation (23 atoms, 32 k-points, 4 steps): 12 s on 4 vCPUs (Intel Xeon 6975P-C).", "r²SCAN single point with band energies, 2 runs (23 atoms, 32 k-points): 14 s (bands at 9 k-points) and 19 s (bands at 19 k-points) on 4 vCPUs (Intel Xeon 6975P-C).", "Together these used 4.6 vCPU-minutes."]}}